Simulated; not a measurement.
{"material": "amorphous SiO₂/largely crystalline HfO₂ with an oxide layer of 75% Sc and 25% V", "family": "dipole layers between amorphous silica and largely crystalline hafnia", "design": {"dopant": "V", "codopant": "Sc", "share": 75}, "added_cations_1e14_per_cm2": {"Sc": 5.44, "V": 1.81}, "method": "Learned potentials made this structure. NEP89 quenched the two films, and PET-MAD relaxed them, and then, with every mass set to 25 u, melted the middle of the stack at 5000 K, held it at 3200 K for 4.5 ps, cooled it to 1400 K in 9 ps and then to 100 K, and relaxed it. r²SCAN at 500 eV (PAW, Γ point, dipole correction) then relaxed it for up to 12 steps, towards 0.12 eV/Å. Atoms tagged 0 stayed where the potentials put them, and those tagged 2 moved as one body. The undoped stacks' and crystalline oxides' values were calculated beforehand in the DFT code, with the same PAW files. A threshold shift is the vacuum step of a blank, which is the same stack with a layer of HfO₂, less this stack's.", "check_against_measurements": "This method missed its check: for six elements, differences between mean shifts were 0.32 V off, where 0.25 was allowed and predicting no change gives 0.44. That supports a large change's direction, and not its size. The other quantities are unchecked. Measured with Sc alone, in other stacks: −0.05 V for a whole film of its oxide, with fixed charge taken out (Adachi et al., ECS Transactions 11(4), 157, 2007). No measured shift was compared for V.", "limits": "There is no silicon channel, gate metal or fixed charge, and the layer was put at the interface by hand. The potentials have no explicit long-range electrostatics. PET-MAD's energies favour large dipoles more than r²SCAN's do, so it probably exaggerates differences between layers. The slab's free faces can set its gap. The melt's height is fixed by an assumed volume for each oxide, which the added thickness mostly repeats.", "note": "This is one small glass. Its step scatters from glass to glass by 0.6 to 1.2 V, depending on the layer, so only the mean of many is a prediction. A state's shares are as the DFT code divides it among the atoms, and another division would give other shares.", "zero_of_the_shifts": "The blank only adds HfO₂ to HfO₂, which should shift nothing, yet its vacuum step lies 0.26 ± 0.05 V from that of the stack with no layer, for an unknown cause. So the zero of these shifts is unsure by about that much, and those from the blank were mostly more negative than the measured ones. This layer's mean shift is negative from the blank and positive from the stack with no layer, so the calculation doesn't show which way it moves a threshold.", "threshold_shift_of_all_cells_V": {"mean": -0.195, "standard_error": 0.083, "cells": 126, "mean_from_the_stack_with_no_layer": 0.074}, "r2SCAN": {"vacuum_step_hafnia_less_silica_eV": -1.624, "slab_gap_eV": 2.846, "highest_filled_state_shares": {"O": 0.95, "Si": 0.0, "Hf": 0.04, "Sc": 0.0, "V": 0.0}, "lowest_empty_state_shares": {"O": 0.26, "Si": 0.0, "Hf": 0.03, "Sc": 0.03, "V": 0.68}, "threshold_shift_V": 0.334, "largest_force_left_eV_per_angstrom": 0.083, "dopants": {"Sc": {"effective_coordination_number": 4.51, "oxygen_bond_angstrom": 2.046, "share_of_its_oxygens_on_Si": 0.11, "share_of_its_oxygens_on_Hf": 0.61}, "V": {"effective_coordination_number": 3.85, "oxygen_bond_angstrom": 1.724, "share_of_its_oxygens_on_Si": 0.11, "share_of_its_oxygens_on_Hf": 0.44}}, "Si_O_Si_bridges": 46, "oxygens_on_one_Si": 4, "O_O_bonds": 0}, "structure_from_the_learned_potentials": {"cell_angstrom": [10.5, 10.5, 29.0], "elements": "O Si O Si O O O Si Si Si Si O O O O O O O Si O O O O O O O O Si Si O O O Si Si Si Si O O O O O Si O Si Si O O Si O O O Si Si Si O O Si O O O O O O O O O O Si Si O O Si O O O Hf Hf O O O O Hf Hf O O Hf O O O Hf Hf O Hf O O O O O O Hf Hf Hf O Hf Hf O O O O O O O O O Hf Hf Hf O O O O Hf Hf O O O Hf O O Hf O Hf Hf O Hf O O O O Hf O O O O O O O Sc Sc O Sc O O Sc O O O Sc O O O Sc V O V O", "tags": "0001110010001000011100110010001011000011000011100001111111001111101111101221112211222212211111211122221112111111111222212222221111212121221222221111111111111111111111", "positions_angstrom": [[5.39, 8.342, 5.76], [2.246, 3.444, 5.844], [2.34, 6.485, 7.828], [1.948, 8.909, 11.581], [9.216, 5.137, 10.696], [5.803, 9.746, 12.414], [1.194, 2.421, 5.126], [0.856, 8.887, 6.342], [7.867, 4.546, 10.006], [4.861, 2.137, 6.458], [2.404, 6.354, 6.199], [0.125, 1.775, 7.451], [9.474, 9.465, 10.42], [1.341, 10.381, 5.905], [5.27, 7.155, 8.075], [6.27, 3.005, 6.47], [5.158, 4.375, 8.319], [3.331, 3.827, 9.917], [1.37, 1.534, 11.284], [5.744, 7.18, 12.475], [3.773, 2.955, 5.551], [7.704, 4.504, 8.354], [0.027, 1.998, 12.023], [3.708, 4.984, 12.326], [3.962, 6.274, 5.83], [1.108, 8.76, 7.94], [2.2, 8.166, 10.15], [6.443, 4.4, 7.323], [5.823, 9.786, 6.374], [7.312, 9.922, 5.785], [7.294, 0.424, 10.019], [1.628, 7.661, 5.604], [7.155, 6.401, 12.159], [6.906, 1.797, 10.787], [0.986, 2.712, 8.431], [5.941, 8.342, 8.931], [6.418, 5.698, 6.331], [5.719, 9.681, 8.002], [1.876, 0.024, 11.511], [0.474, 8.465, 12.228], [4.353, 1.982, 8.009], [0.433, 1.247, 5.948], [5.031, 0.62, 5.9], [8.786, 10.09, 6.337], [9.368, 8.768, 11.905], [5.078, 8.459, 10.278], [3.377, 8.57, 12.321], [1.553, 7.498, 8.841], [9.752, 8.802, 6.074], [9.444, 0.815, 5.486], [1.853, 4.984, 5.509], [2.772, 4.055, 11.404], [0.195, 5.122, 10.116], [4.959, 8.478, 11.895], [8.419, 7.447, 11.92], [0.683, 1.958, 14.97], [7.068, 0.018, 13.09], [5.45, 2.371, 10.313], [0.121, 3.906, 9.078], [8.699, 10.322, 7.953], [7.521, 8.34, 9.228], [6.81, 5.512, 10.792], [7.511, 5.503, 13.432], [0.378, 6.554, 9.42], [1.475, 1.797, 9.675], [2.088, 3.343, 7.443], [1.283, 4.79, 11.301], [8.27, 9.795, 9.399], [4.572, 3.112, 9.163], [7.905, 2.994, 10.428], [7.033, 1.484, 12.364], [5.295, 6.881, 6.474], [3.268, 9.53, 18.753], [7.785, 0.514, 23.87], [7.456, 9.264, 22.056], [4.779, 5.908, 19.712], [5.146, 0.141, 15.823], [0.858, 7.535, 20.237], [10.225, 0.519, 23.819], [4.928, 9.27, 21.86], [3.009, 1.908, 19.115], [2.126, 3.916, 18.499], [1.094, 4.014, 22.345], [2.534, 4.013, 23.872], [4.975, 7.519, 23.818], [8.93, 5.764, 23.445], [0.661, 2.35, 17.944], [7.784, 4.014, 23.874], [2.207, 2.264, 22.057], [9.938, 2.262, 19.737], [7.477, 7.355, 18.226], [0.8, 9.16, 18.165], [7.363, 4.051, 18.458], [5.687, 0.532, 20.13], [2.535, 0.513, 23.871], [3.106, 3.582, 16.803], [8.906, 7.437, 19.789], [0.809, 0.525, 20.123], [7.457, 2.265, 22.058], [3.679, 5.763, 23.446], [3.68, 9.262, 23.445], [6.344, 4.016, 22.346], [3.604, 7.516, 20.184], [10.027, 5.71, 19.69], [9.938, 9.22, 19.701], [2.207, 9.264, 22.057], [3.614, 4.266, 19.753], [6.229, 7.492, 20.215], [6.49, 0.445, 17.351], [0.839, 3.888, 20.184], [4.68, 5.389, 15.196], [6.137, 4.031, 20.232], [8.827, 0.5, 19.609], [9.596, 4.028, 14.941], [4.812, 2.392, 19.772], [1.093, 0.514, 22.346], [8.93, 2.265, 23.447], [10.225, 4.019, 23.816], [10.179, 2.271, 21.861], [8.74, 5.608, 18.01], [7.785, 7.514, 23.871], [1.094, 7.514, 22.343], [8.93, 9.264, 23.446], [2.534, 7.513, 23.869], [10.178, 9.273, 21.86], [10.178, 5.773, 21.86], [4.982, 9.136, 19.723], [8.469, 9.196, 18.078], [5.739, 8.473, 17.969], [2.217, 7.624, 18.705], [2.207, 5.763, 22.057], [1.959, 0.444, 18.223], [6.344, 7.514, 22.345], [2.51, 6.705, 14.265], [6.344, 0.514, 22.345], [6.122, 5.712, 18.224], [7.457, 5.763, 22.059], [10.226, 7.519, 23.816], [1.131, 5.746, 18.373], [3.68, 2.263, 23.447], [4.929, 2.27, 21.863], [4.974, 4.018, 23.818], [4.975, 0.516, 23.817], [4.928, 5.773, 21.862], [2.963, 0.579, 16.502], [2.164, 4.048, 14.279], [5.645, 2.859, 18.039], [8.05, 5.395, 15.275], [0.347, 3.282, 13.528], [8.84, 3.995, 19.954], [5.084, 7.213, 16.364], [7.194, 7.026, 16.211], [7.168, 3.975, 16.311], [2.636, 2.248, 15.404], [4.588, 8.838, 15.461], [4.649, 2.043, 15.115], [6.716, 0.181, 14.638], [9.752, 2.514, 16.251], [3.672, 6.523, 17.845], [2.48, 2.566, 12.024], [9.033, 0.594, 16.367], [5.175, 3.621, 16.214], [8.124, 0.429, 17.746], [8.536, 2.339, 18.067], [3.304, 5.355, 14.059], [8.537, 9.812, 12.862]]}, "structure_after_r2SCAN": {"cell_angstrom": [10.5, 10.5, 29.0], "elements": "O Si O Si O O O Si Si Si Si O O O O O O O Si O O O O O O O O Si Si O O O Si Si Si Si O O O O O Si O Si Si O O Si O O O Si Si Si O O Si O O O O O O O O O O Si Si O O Si O O O Hf Hf O O O O Hf Hf O O Hf O O O Hf Hf O Hf O O O O O O Hf Hf Hf O Hf Hf O O O O O O O O O Hf Hf Hf O O O O Hf Hf O O O Hf O O Hf O Hf Hf O Hf O O O O Hf O O O O O O O Sc Sc O Sc O O Sc O O O Sc O O O Sc V O V O", "tags": "0001110010001000011100110010001011000011000011100001111111001111101111101221112211222212211111211122221112111111111222212222221111212121221222221111111111111111111111", "positions_angstrom": [[5.39, 8.342, 5.76], [2.246, 3.444, 5.844], [2.34, 6.485, 7.828], [1.976, 8.868, 11.574], [9.218, 5.12, 10.697], [5.806, 9.715, 12.402], [1.194, 2.421, 5.126], [0.856, 8.887, 6.342], [7.867, 4.542, 10.002], [4.861, 2.137, 6.458], [2.404, 6.354, 6.199], [0.125, 1.775, 7.451], [9.501, 9.442, 10.387], [1.341, 10.381, 5.905], [5.27, 7.155, 8.075], [6.27, 3.005, 6.47], [5.158, 4.375, 8.319], [3.308, 3.794, 9.888], [1.369, 1.465, 11.222], [5.78, 7.142, 12.493], [3.773, 2.955, 5.551], [7.704, 4.504, 8.354], [0.01, 1.892, 11.941], [3.734, 4.89, 12.297], [3.962, 6.274, 5.83], [1.108, 8.76, 7.94], [2.23, 8.13, 10.147], [6.443, 4.4, 7.323], [5.823, 9.786, 6.374], [7.312, 9.922, 5.785], [7.306, 0.422, 10.033], [1.628, 7.661, 5.604], [7.192, 6.374, 12.148], [6.896, 1.791, 10.797], [0.986, 2.712, 8.431], [5.941, 8.342, 8.931], [6.418, 5.698, 6.331], [5.719, 9.681, 8.002], [1.928, -0.02, 11.467], [0.492, 8.45, 12.212], [4.353, 1.982, 8.009], [0.433, 1.247, 5.948], [5.031, 0.62, 5.9], [8.786, 10.09, 6.337], [9.388, 8.755, 11.874], [5.089, 8.426, 10.286], [3.395, 8.518, 12.329], [1.553, 7.498, 8.841], [9.752, 8.802, 6.074], [9.444, 0.815, 5.486], [1.853, 4.984, 5.509], [2.758, 4.016, 11.373], [0.193, 5.121, 10.116], [4.98, 8.428, 11.902], [8.433, 7.441, 11.902], [0.792, 1.714, 14.828], [7.084, -0.02, 13.059], [5.44, 2.366, 10.317], [0.121, 3.906, 9.078], [8.699, 10.322, 7.953], [7.52, 8.344, 9.227], [6.818, 5.528, 10.763], [7.592, 5.409, 13.36], [0.376, 6.556, 9.428], [1.498, 1.763, 9.634], [2.088, 3.343, 7.443], [1.289, 4.778, 11.293], [8.276, 9.793, 9.396], [4.576, 3.106, 9.156], [7.888, 2.995, 10.441], [6.996, 1.467, 12.376], [5.295, 6.881, 6.474], [3.411, 9.191, 18.632], [7.912, 0.139, 23.756], [7.584, 8.889, 21.943], [4.91, 5.552, 19.598], [5.233, -0.108, 15.8], [0.995, 7.174, 20.122], [10.353, 0.144, 23.706], [5.055, 8.896, 21.747], [3.148, 1.546, 19.009], [2.259, 3.545, 18.401], [1.221, 3.639, 22.232], [2.661, 3.638, 23.758], [5.102, 7.144, 23.705], [9.058, 5.389, 23.332], [0.786, 1.997, 17.827], [7.912, 3.639, 23.76], [2.334, 1.889, 21.944], [10.066, 1.908, 19.623], [7.611, 7.008, 18.147], [0.944, 8.802, 18.053], [7.491, 3.696, 18.332], [5.816, 0.167, 20.024], [2.662, 0.138, 23.758], [3.234, 3.267, 16.706], [9.045, 7.07, 19.709], [0.941, 0.16, 20.005], [7.584, 1.891, 21.945], [3.806, 5.389, 23.333], [3.807, 8.888, 23.332], [6.471, 3.641, 22.233], [3.728, 7.154, 20.075], [10.164, 5.348, 19.576], [10.082, 8.85, 19.586], [2.334, 8.889, 21.944], [3.761, 3.906, 19.627], [6.357, 7.127, 20.105], [6.636, 0.083, 17.306], [0.972, 3.515, 20.079], [4.787, 5.136, 15.119], [6.28, 3.654, 20.113], [8.964, 0.136, 19.489], [9.722, 3.789, 14.906], [4.956, 2.029, 19.649], [1.221, 0.139, 22.232], [9.058, 1.89, 23.334], [10.353, 3.645, 23.702], [10.307, 1.896, 21.748], [8.878, 5.263, 17.902], [7.912, 7.139, 23.757], [1.222, 7.14, 22.23], [9.057, 8.889, 23.332], [2.662, 7.138, 23.756], [10.306, 8.898, 21.746], [10.305, 5.398, 21.747], [5.104, 8.782, 19.618], [8.632, 8.819, 17.971], [5.88, 8.133, 17.881], [2.357, 7.273, 18.593], [2.334, 5.388, 21.943], [2.085, 0.092, 18.119], [6.471, 7.139, 22.232], [2.606, 6.554, 14.292], [6.471, 0.139, 22.231], [6.255, 5.358, 18.12], [7.584, 5.388, 21.946], [10.353, 7.144, 23.703], [1.278, 5.38, 18.277], [3.807, 1.888, 23.334], [5.056, 1.895, 21.749], [5.102, 3.643, 23.705], [5.103, 0.141, 23.704], [5.055, 5.398, 21.748], [3.081, 0.298, 16.397], [2.247, 3.887, 14.277], [5.767, 2.499, 17.902], [8.169, 5.136, 15.19], [0.449, 3.122, 13.461], [8.974, 3.637, 19.837], [5.222, 6.946, 16.252], [7.32, 6.728, 16.137], [7.286, 3.683, 16.196], [2.746, 1.968, 15.285], [4.751, 8.594, 15.361], [4.737, 1.779, 15.002], [6.803, 0.051, 14.625], [9.863, 2.185, 16.129], [3.818, 6.206, 17.72], [2.429, 2.53, 11.994], [9.182, 0.241, 16.263], [5.292, 3.342, 16.095], [8.28, 0.062, 17.65], [8.662, 1.984, 17.949], [3.373, 5.189, 14.046], [8.564, 9.818, 12.803]]}, "run_times": ["melt and quench of 2 cells with the learned potential PET-MAD, 64 runs (166 atoms): 2,687 to 6,491 s each on 4 vCPUs (AMD EPYC, Intel Xeon).", "r²SCAN relaxation, 128 runs (166 atoms): 112 to 1,077 s each on 16 vCPUs (AMD EPYC, Intel Xeon).", "HSE06 single point, 4 runs (166 atoms): 555 to 1,062 s each on 16 vCPUs (AMD EPYC, Intel Xeon)."]}